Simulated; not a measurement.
{"formula": "MnB", "space_group": "Pnma", "property": "relaxed structure and ground state", "method": {"name": "PBE+D3", "program": "dft", "in_general": "The crystal is relaxed with density functional theory in a plane-wave PAW code, using PBE+D3, with spin. That is PBE, a GGA functional, with the D3(BJ) correction for dispersion forces. DFT starts from a learned potential's guess (PET-MAD or PET-OMat) where that lies near the starting structure, and from the starting structure too where the guess goes far. A few collinear magnetic orders are tried wherever a moment survives, and the relaxation keeps the starting symmetry unless such an order lowers it. All this is at 0 K, for perfectly ordered crystals, without zero-point energy, spin–orbit coupling or a Hubbard U."}, "values": {"volume_Å3_per_atom": 8.13, "density_g_per_cm3": 6.72, "formation_energy_eV_per_atom": -0.552, "band_gap_eV": 0.0, "magnetic_order": "ferromagnetic", "net_spin_moment_μB_per_formula_unit": 1.79, "largest_atomic_spin_moment_μB": 1.75}, "structure": {"cell": {"a": 5.387, "b": 2.96, "c": 4.078}, "sites": [["Mn", "4c", 0.1755, 0.25, 0.1228], ["B", "4c", 0.0339, 0.25, 0.6157]], "relaxed_in": "PBE+D3", "starting_structure": "a measured one from the Crystallography Open Database", "before_relaxation": {"space_group": "Pnma", "cell": {"a": 5.563, "b": 2.977, "c": 4.147}, "sites": [["Mn", "4c", 0.1759, 0.25, 0.1208], ["B", "4c", 0.0341, 0.25, 0.6128]]}}, "measured": ["Measured at 300 K: a = 5.563 Å, b = 2.977 Å and c = 4.147 Å (Bocarsly et al., Chemistry of Materials, 2019; COD 4003013). The relaxed volume is 5.3% smaller. In the measured cell, the relaxed fractional coordinates put every atom within 0.02 Å of its measured place."], "notes_on_the_results": {"notes": ["Relaxed MnB: space group Pnma, 8 atoms in the primitive cell, 8.13 Å³ per atom, 6.72 g/cm³", "Neighbours: Mn has 7 B at 2.14 to 2.20 Å and 10 Mn at 2.60 to 2.96 Å. B has 2 B at 1.79 Å (111° apart) and 7 Mn at 2.14 to 2.20 Å.", "Formation energy: −0.552 eV per atom, from antiferromagnetic γ-Mn (space group I4/mmm, not its usual form) and α-rhombohedral B (space group R-3m).", "Magnetism: ferromagnetic, with a net moment of 1.79 μB per formula unit (μ₀M = 1.280 T). The moments within atomic spheres, whose radii are about 0.4 of each atom's shortest bond and so grow with it, are Mn 1.75, B −0.06 μB.", "This is the lowest state found from 19 collinear starts. On the structure relaxed from parallel spins, rougher runs with fewer k-points give the states these energies in meV per Mn, by the share of Mn–Mn pairs that are opposed: parallel, 0; none at 2.60 Å, half at 2.64 Å and half at 2.89 Å, +61; 1/4 at 2.60 Å, half at 2.64 Å and 1/4 at 2.89 Å, +74; half at 2.60 Å, half at 2.64 Å and none at 2.89 Å, +96; all at 2.60 Å, none at 2.64 Å and all at 2.89 Å (1.2 μB on Mn), +142. With each relaxed and with the full k-points, the best other state lies 54 meV per Mn higher. The list leaves out further states, from +122 up.", "Band gap (PBE+D3): none, so it is a metal. The density of states at the Fermi level, averaged over about 0.1 eV, is 0.55 per eV per atom. Its spin polarisation is 35%, in favour of the majority spin."]}, "run_times": {"this_calculation": ["PBE+D3 single point, 19 runs: from 6 s (8 atoms, 120 k-points, spin-polarised) to 14 s (8 atoms, 1,296 k-points, spin-polarised) on 4 vCPUs (AMD EPYC), summing to 2.8 min.", "PBE+D3 single point, 9 runs (spin-polarised): from 3 s (16 atoms, 288 k-points, light settings) to 17 s (32 atoms, 360 k-points) on 16 vCPUs, summing to 64 s.", "PBE+D3 relaxation, 4 runs (spin-polarised): from 5 s (8 atoms, 540 k-points, 7 steps) to 66 s (32 atoms, 160 k-points, 6 steps) on 16 vCPUs, summing to 98 s.", "PBE+D3 single point with band energies (8 atoms, 1,296 k-points, bands at 524 k-points, spin-polarised): 12 s on 16 vCPUs (AMD EPYC).", "s-dftd3, D3 dispersion energies at several volumes (8 atoms): 1 s on 4 vCPUs (Intel Xeon).", "Together these used 58 vCPU-minutes."]}}